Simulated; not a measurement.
{"formula": "InSbS", "space_group": "Cm", "property": "Seebeck coefficient against doping and temperature", "of": {"carriers": "holes"}, "method": {"name": "Boltzmann equation at a constant relaxation time, on r²SCAN's bands with spin–orbit coupling and without rVV10", "program": "The DFT code and BoltzTraP2 26.3.1", "known_error": "In our tests on 18 doped crystals with gaps under 1 eV in r²SCAN, it missed 76 measured coefficients by 24 μV/K in the median, and nine in ten by under 100."}, "notes": ["BoltzTraP2 interpolated the bands from 544 k-points that symmetry leaves distinct, and misses further points near the edges by about 1 meV.", "Each mass is that of one parabolic band with as many holes and the same conductivity or Seebeck coefficient. Those are of the holes alone, and count the undoped crystal's own among them.", "The values without an axis are for grains of all orientations side by side. In so low a symmetry the axes are the conductivity's principal ones, which are found anew at each doping and temperature.", "While one sign of carrier conducts, the coefficient depends on how the relaxation time changes with energy, and not on its length. The second set of values has scattering in proportion to the density of states, which in doped crystals missed measurements by more, nearly always falling short, and sometimes had the wrong sign.", "The highest power factor is sought among the dopings of 10¹⁷ to 10²¹ per cm³ that give the coefficient the carriers' own sign, and leave the Fermi level within 0.5 eV of the gap.", "Doping only moves the Fermi level in the static crystal's bands, which is crude at 10²¹ per cm³. Phonon drag and polarons are left out, and whether the crystal can be so doped or so heated isn't calculated.", "The remaining notes are on the crystal's structure and ground state.", "Without spin–orbit coupling, a narrow gap in r²SCAN+rVV10 of a compound of Sb, Te, Hg or Tl can be too wide as well as too narrow."], "caution": "Some of these results are doubtful; see the notes after them.", "structure": {"cell": {"a": 12.817, "b": 4.022, "c": 7.246, "beta": 116.95}, "sites": [["In", "2a", 0, 0, 0], ["In", "2a", 0.2284, 0, 0.6379], ["Sb", "2a", 0.2304, 0, 0.0294], ["Sb", "2a", 0.8893, 0, 0.2636], ["S", "2a", 0.4455, 0, 0.7499], ["S", "2a", 0.6428, 0, 0.4222]], "relaxed_in": "r²SCAN+rVV10", "starting_structure": "a calculated one from the Alexandria database"}, "values": {"net_doping_per_cm3": [1e+18, 1e+19, 1e+20, 1e+21], "seebeck_coefficient_microvolt_per_K": {"300 K": [512, 314, 125, 28], "600 K": [583, 385, 192, 61], "900 K": [537, 434, 240, 93]}, "seebeck_coefficient_with_scattering_by_density_of_states_microvolt_per_K": {"300 K": [486, 289, 104, -7], "600 K": [552, 354, 160, 2], "900 K": [320, 387, 194, 21]}, "seebeck_coefficient_by_axis_microvolt_per_K": {"best conducting": {"300 K": [507, 309, 120, 16], "600 K": [574, 376, 182, 36], "900 K": [579, 417, 222, 60]}, "second": {"300 K": [516, 318, 129, 36], "600 K": [591, 394, 201, 75], "900 K": [504, 447, 256, 112]}, "third": {"300 K": [543, 346, 155, 51], "600 K": [625, 428, 232, 104], "900 K": [424, 486, 295, 138]}}, "conductivity_over_relaxation_time_1e18_per_ohm_m_s": {"300 K": [0.053, 0.53, 5.2, 36], "600 K": [0.049, 0.49, 4.8, 35], "900 K": [0.05, 0.45, 4.4, 33]}, "conductivity_over_relaxation_time_by_axis_1e18_per_ohm_m_s": {"best conducting": {"300 K": [0.11, 1.1, 10, 56], "600 K": [0.095, 0.94, 9.0, 52], "900 K": [0.086, 0.81, 7.7, 47]}, "second": {"300 K": [0.041, 0.41, 4.1, 36], "600 K": [0.04, 0.4, 4.0, 35], "900 K": [0.044, 0.39, 3.8, 34]}, "third": {"300 K": [0.01, 0.11, 1.2, 18], "600 K": [0.013, 0.13, 1.4, 19], "900 K": [0.019, 0.15, 1.6, 19]}}, "undoped_seebeck_coefficient_microvolt_per_K": {"600 K": -282, "900 K": -201}, "undoped_seebeck_coefficient_with_scattering_by_density_of_states_microvolt_per_K": {"600 K": -681, "900 K": -426}, "undoped_seebeck_coefficient_by_axis_microvolt_per_K": {"best conducting": {"600 K": -488, "900 K": -326}, "second": {"600 K": -1, "900 K": -10}, "third": {"600 K": -382, "900 K": -291}}, "undoped_conductivity_over_relaxation_time_1e18_per_ohm_m_s": {"600 K": 0.00067, "900 K": 0.025}, "undoped_conductivity_over_relaxation_time_by_axis_1e18_per_ohm_m_s": {"best conducting": {"600 K": 0.00081, "900 K": 0.03}, "second": {"600 K": 0.00075, "900 K": 0.028}, "third": {"600 K": 0.00046, "900 K": 0.018}}, "undoped_carriers_of_each_sign_per_cm3": {"600 K": 4500000000000000.0, "900 K": 1.9e+17}, "fermi_level_below_the_valence_band_top_eV": {"300 K": [-0.09, -0.03, 0.05, 0.32], "600 K": [-0.24, -0.12, 0.02, 0.3], "900 K": [-0.4, -0.22, -0.03, 0.28]}, "conductivity_mass_in_electron_masses": {"300 K": [0.53, 0.53, 0.55, 0.78], "600 K": [0.57, 0.57, 0.59, 0.8], "900 K": [0.62, 0.63, 0.64, 0.84]}, "seebeck_mass_in_electron_masses": {"300 K": [1.2, 1.1, 1.0, 0.93], "600 K": [1.0, 1.0, 0.96, 1.0], "900 K": [0.98, 0.98, 0.97, 1.1]}, "highest_power_factor_over_relaxation_time_1e10_W_per_m_K2_s": {"300 K": 8.4, "600 K": 18, "900 K": 30}, "doping_at_that_power_factor_per_cm3": {"300 K": 6e+19, "600 K": 2e+20, "900 K": 3e+20}, "seebeck_coefficient_at_that_power_factor_microvolt_per_K": {"300 K": 163, "600 K": 159, "900 K": 148}, "gap_of_these_bands_eV": 0.93}, "ground_state": {"method": "r²SCAN+rVV10", "program": "dft", "energy_above_hull_meV_per_atom": 70, "magnetic_order": "none"}, "notes_on_the_results": {"notes": ["The undoped crystal's own electrons and holes change the coefficient by 10 μV/K or more up to 10¹⁸ per cm³ at 900 K, and the second set's often at heavier doping and lower temperature too. Those values hang on the gap, and on giving electrons and holes the same relaxation time. r²SCAN usually makes a gap too narrow. HSE06 gives these bands a gap of 1.22 eV.", "The bands have a gap of 0.93 eV, against a gap of 0.99 eV without spin–orbit coupling.", "Within 0.3 eV of their top, the valence bands have maxima at a point near k = (0.48, 0, −0.08) (2 valleys). Here k is in the reciprocal axes of the conventional cell. Valleys with a barrier of under 15 meV between them count as one.", "The undoped values hang on the gap, and the coefficient above all on the assumption that electrons and holes have the same relaxation time. At 600 K they hold only for a perfect crystal, since a real one's defects can outnumber so few carriers. At 300 K the gap is too wide for the sums to give them.", "The remaining notes are on the crystal's structure and ground state.", "The crystal lies 70 meV per atom above another structure of this formula, one from our own calculations in space group Pnma."]}, "run_times": {"this_property": ["r²SCAN single point, 2 runs (6 atoms): 7 s (60 k-points) and 18 s (240 k-points) on 4 vCPUs (AMD EPYC).", "r²SCAN single point with band energies, 4 runs (6 atoms, 60 k-points): from 9 s (bands at 11 k-points) to 14 s (bands at 117 k-points) on 4 vCPUs (AMD EPYC), summing to 43 s.", "r²SCAN+SOC single point with band energies, 3 runs (6 atoms, 60 k-points): from 19 s (bands at 69 k-points) to 39 s (bands at 262 k-points) on 16 vCPUs (AMD EPYC), summing to 95 s.", "BoltzTraP2, band interpolation and Boltzmann transport (6 atoms, 12 bands, 544 irreducible k-points): 9 s on 4 vCPUs (AMD EPYC).", "BoltzTraP2, band interpolation and search for valleys (6 atoms, 12 bands, 544 irreducible k-points): 5 s on 4 vCPUs (AMD EPYC).", "Together these used 31 vCPU-minutes."]}}